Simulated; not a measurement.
{"formula": "Au2Bi", "space_group": "Fd-3m", "property": "optical response and colour of a metal", "method": {"name": "r²SCAN", "program": "dft", "known_error": "In our tests on 21 metals, its reflectance near 633 nm missed the measured one by 4 percentage points in the median, but by 19 to 28 in copper, TiN and AuAl₂, and in an earlier test by 38 in VN."}, "notes": ["The spectrum is that of independent particles, without local fields or spin–orbit coupling. The free electrons' damping isn't calculated, but taken as 0.1 eV. The transitions between bands are smeared by 0.1 eV, and their lifetimes, which would smooth peaks and dips, are left out.", "A reflectance is a flat surface's at normal incidence, and the colour is that of its mirror reflection in daylight. They and ε are means over polarisations. The film is free-standing and has that mean ε, and the sunlight is AM1.5G. The sphere is far smaller than the wavelength, and a value for a range is a mean over photon energy. The dip is the lowest clear local minimum from 390 to 750 nm, and its place is only rough.", "r²SCAN puts the filled d bands of Au too high, so any transitions from them begin too low, in a true metal by some tenths of an eV.", "The lowest plasmon is taken as the first energy at which ε₁ rises through zero with an ε₂ under 2, or under 5 if that zero is sharp. The strongest peak of energy loss can lie far higher. Over 8 eV ε₁ often grazes zero, so the plasmon can be many eV wide, and another zero could have counted. Its energy hasn't been tested against measurement."], "values": {"unscreened_plasma_energy_of_free_electrons_eV": 4.45, "lowest_plasmon_eV": 11.48, "interband_onset_eV": null, "reflectance_percent": {"450 nm": 57, "550 nm": 52, "633 nm": 52, "650 nm": 53}, "permittivity_at_633_nm": {"ε1": 5.5, "ε2": 22}, "dip_in_reflectance": {"wavelength_nm": 580, "reflectance_percent": 51}, "interband_ε2": {"0.5 eV": 24, "0.75 eV": 26, "1 eV": 31, "1.25 eV": 34, "1.5 eV": 28, "2 eV": 22, "3 eV": 30, "5 eV": 5.9}, "colour_CIELAB": {"L*": 78, "a*": 0, "b*": -5, "C*": 5}, "sunlight_absorbed_by_an_opaque_piece_percent": 42, "daylight_through_a_10_nm_film_percent": 18, "absorption_of_a_small_sphere_in_water_um2_per_um3": {"400 to 700 nm": 9.0, "700 to 1350 nm": 4.3}, "mean_interband_ε2_from_800_to_2500_nm": 29}, "structure": {"origin_choice": 2, "cell": {"a": 8.026}, "sites": [["Au", "16c", 0, 0, 0], ["Bi", "8b", 0.375, 0.375, 0.375]], "relaxed_in": "r²SCAN", "starting_structure": "a measured one from the Crystallography Open Database"}, "ground_state": {"method": "r²SCAN", "program": "dft", "energy_above_hull_meV_per_atom": 27, "magnetic_order": "none"}, "notes_on_the_results": {"notes": ["The mean ε₁ first rises through zero at 0.73 eV, but with an ε₂ of 31 that is too damped to count as a plasmon. The lowest zero that is sharp, or has little loss, is the plasmon at 11.48 eV.", "Up to 8 eV, the mean ε₂ of the transitions between bands has local peaks of 36 at 1.2 eV and 31 at 2.5 eV. It is already over 1 at 0.3 eV, the lowest energy that is looked at, so no onset is given. A clear window, in which it stays under 1 just above the plasmon, is looked for only where the plasmon lies under 5 eV.", "The absorption of a small sphere of it in water has no strong, clear peak between 0.5 and 5 eV, but rises to 80 μm² per μm³ by 5 eV. The sphere's plasmon needs ε₁ near −3.5 and a small ε₂."]}, "run_times": {"this_property": ["r²SCAN single point with independent-particle optics (6 atoms, 8×8×8 k-mesh, 38 empty bands): 2.8 min on 4 vCPUs (AMD EPYC)."]}}